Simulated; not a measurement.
{"formula": "Ca4Zn3Sn", "space_group": "R-3m", "property": "optical response and colour of a metal", "method": {"name": "r²SCAN", "program": "dft", "known_error": "In our tests on 21 metals, its reflectance near 633 nm missed the measured one by 4 percentage points in the median, but by 19 to 28 in copper, TiN and AuAl₂, and in an earlier test by 38 in VN."}, "notes": ["The spectrum is that of independent particles, without local fields or spin–orbit coupling. The free electrons' damping isn't calculated, but taken as 0.1 eV. The transitions between bands are smeared by 0.1 eV, and their lifetimes, which would smooth peaks and dips, are left out.", "A reflectance is a flat surface's at normal incidence, and the colour is that of its mirror reflection in daylight. They and ε are means over polarisations. The film is free-standing and has that mean ε, and the sunlight is AM1.5G. The sphere is far smaller than the wavelength, and a value for a range is a mean over photon energy.", "The lowest plasmon is taken as the first energy at which ε₁ rises through zero with an ε₂ under 2, or under 5 if that zero is sharp. The strongest peak of energy loss can lie far higher. Over 8 eV ε₁ often grazes zero, so the plasmon can be many eV wide, and another zero could have counted. Its energy hasn't been tested against measurement."], "structure": {"cell": {"a": 5.227, "c": 25.782}, "sites": [["Ca", "6c", 0, 0, 0.1227], ["Ca", "6c", 0, 0, 0.3735], ["Zn", "3a", 0, 0, 0], ["Zn", "6c", 0, 0, 0.2538], ["Sn", "3b", 0, 0, 0.5]], "relaxed_in": "r²SCAN", "starting_structure": "a calculated one from the Alexandria database"}, "values": {"unscreened_plasma_energy_of_free_electrons_eV": 5.02, "least_unscreened_plasma_energy_over_polarisations_eV": 4.97, "polarisation_of_plasmon_and_onset": "none, as they are those of the mean ε", "lowest_plasmon_eV": 11.74, "interband_onset_eV": null, "reflectance_percent": {"450 nm": 52, "550 nm": 56, "633 nm": 58, "650 nm": 58}, "permittivity_at_633_nm": {"ε1": -5.9, "ε2": 13}, "interband_ε2": {"0.5 eV": 41, "0.75 eV": 15, "1 eV": 9.3, "1.25 eV": 10, "1.5 eV": 15, "2 eV": 13, "3 eV": 7.4, "5 eV": 3.8}, "plasmonic_quality_−ε1/ε2_at_633_nm": 0.44, "colour_CIELAB": {"L*": 80, "a*": 0, "b*": 3, "C*": 3}, "sunlight_absorbed_by_an_opaque_piece_percent": 37, "daylight_through_a_10_nm_film_percent": 35, "width_of_hyperbolic_range_eV": 0.0, "absorption_of_a_small_sphere_in_water_um2_per_um3": {"400 to 700 nm": 27, "700 to 1350 nm": 8.1}, "mean_interband_ε2_from_800_to_2500_nm": 15}, "ground_state": {"method": "r²SCAN", "program": "dft", "energy_above_hull_meV_per_atom": 97, "magnetic_order": "none"}, "notes_on_the_results": {"notes": ["With the transitions between bands, the lowest plasmon lies at 11.74 eV, where the mean ε₁ rises through zero and ε₂, with the free electrons' part, is 0.23.", "Up to 8 eV, the mean ε₂ of the transitions between bands has local peaks of 16 at 1.6 eV and 3.0 at 7.2 eV. It is already over 1 at 0.3 eV, the lowest energy that is looked at, so no onset is given. A clear window, in which it stays under 1 just above the plasmon, is looked for only where the plasmon lies under 5 eV.", "Between 0.5 and 5 eV, a small sphere of it in water absorbs with its most prominent peak at 4.56 eV, where its cross-section for each volume is 116 μm² per μm³ and ε is −2.3 + 3.6i. The sphere's plasmon needs ε₁ near −3.5 and a small ε₂.", "From 6.90 eV to 6.96 eV, ε₁ is negative for one polarisation and positive for another. But to count as hyperbolic it has to be larger in size than ε₂ in both, and no such range is 0.05 eV wide. Within that stretch it comes nearest at 6.92 eV, where ε is 0.03 + 2.3i across c and −0.42 + 2.2i along c."]}, "run_times": {"this_property": ["r²SCAN single point with independent-particle optics (8 atoms, 338 k-points, 169-point k-mesh for the optics, 123 bands, k·p interpolation between the k-points): 68 s on 4 vCPUs (AMD EPYC)."]}}